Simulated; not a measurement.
{"formula": "V12CoGe3", "space_group": "Pmmm", "property": "Bader charges", "method": {"name": "r²SCAN, with Bader's analysis of the density", "program": "our DFT code", "known_error": "In our tests on over 100 crystals, our DFT code's and VASP's mean charges of an element differed by 0.01 e in the median, and by about 0.3 e at most, in perchlorates, where our DFT code's match a calculation with all the electrons."}, "notes": ["A Bader charge is not an oxidation state: in a salt it's usually smaller, and in an alloy it also counts how the atoms share the space.", "Our own script averages the atoms' charges, and gives any maximum of the density on a bond between two like atoms of a non-metal or metalloid to those atoms.", "Electrons between the atoms, as in an electride, count as an atom's unless the density has a maximum there.", "The remaining notes are on the crystal's structure and ground state.", "r²SCAN puts the magnetic metals Cr, Fe and Co too low in energy beside many of their compounds, so one that has been made can seem unstable, most of all where that element is among its competing phases."], "caution": "The crystal's structure or ground state is in some doubt; see the notes after the results.", "values": {"mean_charges_e": {"V": 0.47, "Co": -1.46, "Ge": -1.41}, "mean_basin_volumes_Å3": {"V": 11.5, "Co": 16.0, "Ge": 18.1}}, "structure": {"cell": {"a": 4.695, "b": 4.714, "c": 9.422}, "sites": [["V", "2m", 0, 0.2561, 0], ["V", "2n", 0, 0.2452, 0.5], ["V", "2s", 0.5, 0, 0.1159], ["V", "2s", 0.5, 0, 0.3696], ["V", "4x", 0.2531, 0.5, 0.2452], ["Co", "1f", 0.5, 0.5, 0], ["Ge", "1h", 0.5, 0.5, 0.5], ["Ge", "2q", 0, 0, 0.25]], "relaxed_in": "r²SCAN", "starting_structure": "a guess, made by putting other elements into a known structure and scaling its cell"}, "ground_state": {"method": "r²SCAN", "program": "our DFT code", "energy_above_hull_meV_per_atom": 14, "magnetic_order": "antiferromagnetic"}, "notes_on_the_results": {"notes": ["The remaining notes are on the crystal's structure and ground state.", "Only some starts reach its moments, and DFT often gives such a metal moments that the real one lacks, so this one's may not be real."]}, "run_times": {"this_property": ["Our DFT code, r²SCAN single point with Bader charges (32 atoms, 224 k-points, spin-polarised): 2.2 min on 16 vCPUs (AMD EPYC)."]}}